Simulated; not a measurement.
{"formula": "B6P", "space_group": "R-3m", "property": "relaxed structure and ground state", "method": {"name": "rVV10", "program": "VASP 6.6.1", "in_general": "The crystal is relaxed with density functional theory in VASP, a plane-wave PAW code, using rVV10, a nonlocal van der Waals functional, with spin. DFT starts from a learned potential's guess (PET-MAD or PET-OMat) where that lies near the starting structure, and from the starting structure too where the guess goes far. A few collinear magnetic orders are tried wherever a moment survives, and the relaxation keeps the starting symmetry unless such an order lowers it. All this is at 0 K, for perfectly ordered crystals, without zero-point energy, spin–orbit coupling or a Hubbard U. VASP gives the energies, forces and stresses, and our own optimiser moves the atoms and the cell, with the stress corrected for the finite cutoff."}, "structure": {"cell": {"a": 6, "c": 11.86}, "sites": [["B", "18h", 0.1046, 0.8954, 0.3826], ["B", "18h", 0.1552, 0.8448, 0.5284], ["P", "6c", 0, 0, 0.0954]], "relaxed_in": "rVV10", "starting_structure": "a calculated one from the Materials Project", "before_relaxation": {"space_group": "R-3m", "cell": {"a": 5.979, "c": 11.828}, "sites": [["B", "18h", 0.1046, 0.8954, 0.3826], ["B", "18h", 0.1556, 0.8444, 0.5285], ["P", "6c", 0, 0, 0.0947]]}}, "values": {"volume_Å3_per_atom": 8.81, "density_g_per_cm3": 2.58, "formation_energy_eV_per_atom": -0.306, "band_gap_eV": 2.51, "least_direct_gap_eV": 2.57, "magnetic_order": "none"}, "notes_on_the_results": {"notes": ["Relaxed B₆P: space group R-3m, 14 atoms in the primitive cell, 8.81 Å³ per atom, 2.58 g/cm³", "Neighbours: B1 has 6 B at 1.74 to 1.88 Å. B2 has 5 B (2 at 1.75, 2 at 1.77 and 1 at 1.81 Å) and 1 P at 1.92 Å. P has 3 B at 1.92 Å and 1 P at 2.26 Å.", "Formation energy: −0.306 eV per atom, from α-rhombohedral B (space group R-3m) and black P (space group Cmce; measured enthalpies usually start from red P or else from white P, which lies higher).", "Magnetism: no moments survive from a start with parallel spins.", "Band gap (rVV10): 2.51 eV, indirect, from the zone-boundary point k = (0, 0, 1.5) to the zone-boundary point k = (0.5, 0, 0.5). The least direct gap is 2.57 eV, at the zone-boundary point k = (0.5, 0, 0.5). Here k is in the reciprocal axes of the conventional cell."]}, "run_times": {"this_calculation": ["VASP, rVV10 single point, 2 runs (14 atoms): 23 s (50 k-points, spin-polarised, light settings) and 32 s (175 k-points) on 16 vCPUs (AMD EPYC).", "The learned potential PET-OMat, finite-difference Hessian to precondition DFT's relaxation (14 atoms): 13 s on 4 vCPUs (AMD EPYC).", "VASP, rVV10 relaxation (14 atoms, 50 k-points, 4 steps): 50 s on 16 vCPUs (AMD EPYC).", "VASP, rVV10 single point with band energies, 2 runs (14 atoms, 80 k-points): 31 s (bands at 25 k-points) and 51 s (bands at 98 k-points) on 16 vCPUs (Intel Xeon).", "Together these used 51 vCPU-minutes."]}}